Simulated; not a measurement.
{"formula": "Ga2AsP", "space_group": "P-4m2", "property": "point defect", "of": {"defect": "P vacancy"}, "method": {"name": "r²SCAN supercell at one k-point, searched from several starting structures in PBEsol, corrected for its size, and set against HSE06's band edges", "program": "VASP 6.6.1, with our DFT code for the band edges and the permittivity, and pydefect 0.10.1 for the correction", "known_error": "Seven anion vacancies' levels were 0.6 eV from measured ones on average; formation energies were 0.5 eV off for Schottky and Frenkel pairs, nearly all in halides, and a like calculation of neutral oxygen vacancies was 0.8 eV off."}, "notes": ["The remaining notes are on the crystal's structure and ground state.", "The gap in r²SCAN is typically 20 to 30% too narrow, by our tests."], "caution": "Some of these results are doubtful; see the notes after them.", "values": {"host_band_gap_eV": 1.89, "stable_charges": [3, 1, -1, -2, -3], "further_charges_may_be_stable": true, "transition_levels": [{"charges": "+3/+1", "above_valence_band_eV": 0.03, "below_conduction_band_eV": 1.87}, {"charges": "+1/-1", "above_valence_band_eV": 0.91, "below_conduction_band_eV": 0.98}, {"charges": "-1/-2", "above_valence_band_eV": 1.66, "below_conduction_band_eV": 0.23}, {"charges": "-2/-3", "above_valence_band_eV": 1.71, "below_conduction_band_eV": 0.18}], "formation_energy_with_fermi_level_at_valence_band_top_eV": {"+3": 1.9, "+2": 2.01, "+1": 1.95, "0": 2.88, "-1": 3.77, "-2": 5.43, "-3": 7.14}, "formation_energy_with_fermi_level_in_mid_gap_eV": 2.83, "growth_for_these_energies": {"favours_the_defect": "most", "chemical_potentials_from_elements_at_0_K_eV": {"P": -1.05}, "in_equilibrium_with": ["the phases into which the crystal would decompose, in its place", "elemental Ga", "solid GaAs from the Materials Project"]}, "opposite_growth": {"chemical_potentials_from_elements_at_0_K_eV": {"P": -0.14}, "in_equilibrium_with": ["the phases into which the crystal would decompose, in its place", "elemental As", "solid GaP from the Materials Project"], "adds_to_formation_energy_eV": 0.91}, "unpaired_electrons": {"+3": 0, "+1": 0, "-1": 0, "-2": 1, "-3": 0}, "capture_of_a_carrier": {"charge_before": 1, "captures": "electron", "zero_phonon_line_eV": 0.96, "relaxation_energy_eV": 0.44, "mean_phonon_energy_meV": 13, "huang_rhys_factor": 33.4, "classical_barrier_to_nonradiative_capture_eV": 0.16, "emission_peak_if_radiative_eV": 0.52, "emission_width_at_300_K_eV": 0.36}}, "structure": {"cell": {"a": 3.929, "c": 5.559}, "sites": [["Ga", "2g", 0, 0.5, 0.2585], ["As", "1a", 0, 0, 0], ["P", "1c", 0.5, 0.5, 0.5]], "relaxed_in": "r²SCAN", "starting_structure": "an ordered model of a disordered alloy, made by putting other elements into a structure from the Materials Project or the Crystallography Open Database and relaxing it with the learned potential PET-OMat"}, "ground_state": {"method": "r²SCAN", "program": "our DFT code", "energy_above_hull_meV_per_atom": 8, "magnetic_order": "none"}, "notes_on_the_results": {"notes": ["Charges from +3 to −3 were calculated, in a supercell of 48 atoms whose images lie 10.4 Å apart. There, at one mean-value k-point, away from Γ, VASP relaxed 19 defect structures with PBEsol, and then, with r²SCAN, the best at each charge that the defect held. A relaxation stops, often at its first step in the second functional, once it is predicted to gain under 4 meV more in the first or 8 meV in the second, and that gain is counted. One that runs out of steps may have up to 50 meV left. The size correction (after Kumagai and Oba) uses a static permittivity of 12.3.", "Aligned by the mean electrostatic potential, HSE06's valence-band top lies 0.20 eV below r²SCAN's, and its conduction-band bottom 0.14 eV above r²SCAN's, whose gap is 1.55 eV with the supercell's settings. Unless it is said below, a deep level stays put while those edges move, so its depth changes by that edge's shift.", "The level (+3/+1) takes more than one electron at once, but there the charge +2 lies 0.09 eV higher, so near that a negative U isn't shown. The level (+1/−1) takes more than one electron at once, but there the charge 0 lies 0.02 eV higher, so near that a negative U isn't shown.", "At a charge of +3, its 4 nearest Ga (at first 2.38 Å away) move about 0.55 Å outwards. At a charge of +1, its 4 nearest Ga (at first 2.38 Å away) move by up to 0.5 Å outwards and 0.4 Å inwards. At a charge of −1, its 4 nearest Ga (at first 2.38 Å away) move about 0.35 Å inwards. At a charge of −2, with one unpaired electron and 38% of the atoms' spin on two Ga, its 4 nearest Ga (at first 2.38 Å away) move about 0.4 Å inwards. At a charge of −3, its 4 nearest Ga (at first 2.38 Å away) move by 0.4 to 0.8 Å inwards.", "These energies put the crystal 8 meV per atom above its competing phases of other formulas, which is within the functional's error, so it is taken as level with them, which narrows the chemical potentials' range or fixes them.", "At a charge of +1 the defect can capture an electron from the conduction-band bottom, which frees 0.96 eV. The atoms then move, by 8.3 amu^½ Å in mass-weighted distance, and give 0.44 eV to phonons, so the emission peaks at 0.52 eV. Of that relaxation, 0.03 eV is the correction for the cell's size, mostly for the ions' polarisation beyond it. The motion and its forces are only those within the cell. By the forces that set off that motion, the phonons' mean energy is 13 meV, and so the Huang–Rhys factor is 33. That makes the band 0.18 eV wide at half its height in the cold, and 0.36 eV at 300 K. The two states' parabolas cross 0.16 eV up, which is the classical barrier to capture without light. Any error in HSE06's gap passes into these energies. This capture is at the level (+1/0), 0.93 eV above the valence-band top and 0.96 eV below the conduction-band bottom. That isn't among the levels above, since the state at a charge of 0 misses being stable by 0.02 eV where it comes nearest. In that state, with one unpaired electron and 48% of the atoms' spin on two Ga, its 4 nearest Ga (at first 2.38 Å away) move by up to 0.5 Å outwards and 0.6 Å inwards. Stiff modes rule the phonons' mean energy, so the Huang–Rhys factor is a lower bound. In our tests in GaN, this method's emission peaks were 0.15 to 0.9 eV too low.", "That near the valence-band top, and at so high a charge, (+3/+1) may not lie in the gap at all, given the error of the correction for the cell's size. That near the conduction-band bottom, and at so high a charge, (−1/−2) and (−2/−3) may not lie in the gap at all, given the error of the correction for the cell's size. Not every starting structure settled in the search for a distortion that traps a hole at a charge of −1, so a lower state at a charge of 0 may have been missed.", "The size correction reaches 1.8 eV, so the energy at a charge of −3 is less sure. The level (+3/+1) lies inside r²SCAN's own valence band, and would leave the gap if it moved with that edge to HSE06's. The charge −2 is stable by only 0.02 eV, which is within this method's error, so it may not be stable at all.", "Another form of this crystal is 4 meV per atom lower, so this one may be unstable to a distortion that this supercell can't hold."]}, "run_times": {"this_property": ["Our DFT code, r²SCAN single point (4 atoms, 96 k-points): 5 s on 4 vCPUs (AMD EPYC).", "Our DFT code, HSE06 single point with band energies (4 atoms, 108 k-points, bands at 1 k-point): 13 s on 16 vCPUs (AMD EPYC).", "Our DFT code, r²SCAN single point with band energies (4 atoms, 216 k-points, bands at 4 k-points): 7 s on 4 vCPUs (AMD EPYC).", "Our DFT code, r²SCAN DFPT Γ-point phonons, permittivity and Born charges with their ground state (4 atoms, 245 k-points, 1,183-point k-mesh for the density and further k-points of its own for the field's response): 41 s on 4 vCPUs (AMD EPYC).", "pydefect, finite-size charge corrections, 23 runs: 2 s each on 4 vCPUs (Intel Xeon), summing to 46 s.", "Its runs, timed or not, include those on the perfect crystal, and any on an element, but not those behind its hull of competing phases."]}}